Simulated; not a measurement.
{"formula": "Rb2B2S7", "space_group": "C2/c", "property": "relaxed structure and formation energy", "method": {"name": "r²SCAN+rVV10", "program": "dft"}, "notes": ["A learned potential took the relaxation's first steps, and DFT finished it. No distortion of lower symmetry was looked for, except any that an order of spins or orbitals brings, so the crystal may be unstable against one.", "The hull is built from a list of measured and predicted phases of these elements, in the same method. Most of those were relaxed by a learned potential and then loosely by DFT, which in a few left the potential's cell as it was.", "A label such as S1 counts that element's sites, in the structure's order.", "The formation energy is relative to bcc Rb, α-rhombohedral B and orthorhombic S₈.", "Our list of phases has no other structure of this formula, so none was compared.", "The gap in r²SCAN+rVV10 is typically 20 to 30% too narrow, by our tests."], "structure": {"cell": {"a": 15.015, "b": 7, "c": 11.935, "beta": 123.21}, "sites": [["Rb", "8f", 0.1034, 0.2379, 0.0208], ["B", "8f", 0.1161, 0.2722, 0.3516], ["S", "4e", 0, 0.4475, 0.25], ["S", "8f", 0.0767, 0.0236, 0.2692], ["S", "8f", 0.137, 0.2858, 0.5247], ["S", "8f", 0.2291, 0.3778, 0.3434]], "relaxed_in": "r²SCAN+rVV10", "before_relaxation": {"source": "a guess, made by putting other elements into another crystal's structure, and relaxing or resizing it with learned potentials", "space_group": "C2/c", "cell": {"a": 15.297, "b": 7.226, "c": 12.296, "beta": 125.21}, "sites": [["Rb", "8f", 0.1046, 0.238, 0.0224], ["B", "8f", 0.1167, 0.2771, 0.3524], ["S", "4e", 0, 0.4469, 0.25], ["S", "8f", 0.0767, 0.0352, 0.2715], ["S", "8f", 0.1381, 0.2919, 0.5217], ["S", "8f", 0.2301, 0.3745, 0.3477]]}}, "values": {"formation_energy_eV_per_atom": -0.783, "energy_above_hull_meV_per_atom": 0, "cohesive_energy_eV_per_atom": 4.04, "band_gap_eV": 2.95, "gap_is_direct": false, "least_direct_gap_eV": 3.04, "density_g_per_cm3": 2.64, "volume_Å3_per_atom": 23.85, "magnetic_order": "none", "dimensions_of_bonding": 3, "is_polar": false, "nearest_neighbours_Å": {"B–S": 1.9, "Rb–S": 3.29}, "neighbours": {"Rb": "9 S at 3.29 to 3.70 Å [1 more S at 4.09 Å]", "B": "4 S at 1.90 to 1.93 Å", "S1": "2 B at 1.92 Å (101° apart) and 2 Rb at 3.49 Å", "S2": "1 B at 1.93 Å, 1 S at 2.09 Å (B–S–S 96°) and 3 Rb (1 at 3.35, 1 at 3.52 and 1 at 3.54 Å)", "S3": "1 B at 1.91 Å, 1 S at 2.09 Å (B–S–S 108°) and 3 Rb (1 at 3.36, 1 at 3.37 and 1 at 3.70 Å)", "S4": "1 B at 1.90 Å, 1 S at 2.09 Å (B–S–S 105°) and 2 Rb at 3.29 and 3.37 Å"}, "shortest_distances_of_other_pairs_Å": {"Rb–B": 3.86}, "lowest_mixture_of_other_formulas": [{"formula": "RbBS3", "space_group": "P2_1/c", "share_of_atoms": 0.909, "formation_energy_eV_per_atom": -0.856, "structure_is_from": "the Materials Project"}, {"formula": "S", "share_of_atoms": 0.091}], "energy_above_that_mixture_meV_per_atom": -5}, "notes_on_the_results": {"notes": ["Through its 4 S, B shares a corner with 1 B (B–S–B 101°). That count leaves out Rb.", "The relaxed crystal is itself among the listed phases, one built by analogy with a form of K₂B₂S₇.", "No moments survive from a start with parallel spins.", "The band gap is indirect, from Γ to a point near k = (1, 0.19, 0). The least direct gap lies at a point near k = (1, 0.19, 0). Here k is in the reciprocal axes of the conventional cell."], "on_the_method": {"known_error": "On compounds with a large volume per atom in our tests, it missed measured formation enthalpies by 0.06 eV per atom and volumes by 1.7% on average. Its competing phases and elements may have used any of our builds. Put on one zero, their energies agreed within 0.13 meV per atom in nine of ten, but about one magnetic run in fifty ended in another state."}}, "run_times": {"relaxation_and_ground_state": ["The learned potential PET-MAD, first guess at the structure, which DFT may not use (22 atoms): 18 s on 4 vCPUs (AMD EPYC).", "r²SCAN+rVV10 single point, 2 runs (22 atoms): 6 s (24 k-points, spin-polarised) and 10 s (72 k-points) on 16 vCPUs.", "r²SCAN+rVV10 relaxation (22 atoms, 24 k-points, 8 steps): 9 s on 16 vCPUs (AMD EPYC).", "r²SCAN+rVV10 single point with band energies, 3 runs (22 atoms, 24 k-points): from 7 s (bands at 34 k-points) to 12 s (bands at 27 k-points) on 16 vCPUs, summing to 26 s.", "Together these used 15 vCPU-minutes."]}}